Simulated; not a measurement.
{"formula": "Zn3Ti2O7", "space_group": "Cmc2_1", "property": "Pockels effect", "method": {"name": "r²SCAN perturbation theory for χ⁽²⁾, the Raman tensors, the Born charges and the vibrations at Γ, in a clamped cell at 0 K and at low optical frequency", "program": "The DFT code, with our own scripts for combining those by Veithen, Gonze and Ghosez's formula", "known_error": "In our tests on ten bulk crystals with gaps over 1.5 eV in r²SCAN, a main entry was typically 16% from the measured one and 0.6 to 1.3 times it, but three or four times off against films of AlN and GaN, and other entries were rougher."}, "notes": ["r is in Voigt's notation, with x, y and z along a, b and c. Symmetry gives the entries that aren't listed, and all change sign in the inverted crystal.", "Each largest value is over all polarisations of the light and directions of the field. The field's sense, which isn't given, is the one that makes r positive, and its parts' signs follow that.", "A field E changes the refractive index n by −n³rE/2.", "r²SCAN can make the gap of an oxide of Zn far too narrow and the electrons' response too large, as in our tests it made ZnO's d₃₃ three times what Zu et al. (arXiv:2304.14532) measured.", "The remaining notes are on the crystal's structure and ground state.", "The gap in r²SCAN is typically 20 to 30% too narrow, by our tests."], "values": {"largest_r_pm_per_V": 38.5, "largest_n3r_pm_per_V": 539, "largest_n3r_over_the_permittivity_along_the_field_pm_per_V": 8.37, "of_the_largest_r": {"light_polarised": "at θ = 19° from z and φ = 90° from x", "field": "at θ = 19° from z and φ = 90° from x", "electrons_part_pm_per_V": 1.59, "ions_part_pm_per_V": 36.9, "clamped_permittivity_along_the_field": 65.8, "vibrations_that_give_most": [{"frequency_cm-1": 206, "part_pm_per_V": 14.6, "kinetic_energy": "48% on O, 29% on Zn and 23% on Ti"}, {"frequency_cm-1": 184, "part_pm_per_V": 4.68, "kinetic_energy": "63% on Zn and 34% on O"}, {"frequency_cm-1": 153, "part_pm_per_V": 4.3, "kinetic_energy": "48% on Ti, 41% on Zn and 11% on O"}]}, "of_the_largest_n3r_over_the_permittivity": {"light_polarised": "along c", "field": "along c", "refractive_index": 2.411, "r_pm_per_V": 38.3, "electrons_part_pm_per_V": 1.67, "ions_part_pm_per_V": 36.6, "clamped_permittivity_along_the_field": 64.2, "vibrations_that_give_most": [{"frequency_cm-1": 206, "part_pm_per_V": 16.3, "kinetic_energy": "48% on O, 29% on Zn and 23% on Ti"}, {"frequency_cm-1": 184, "part_pm_per_V": 5.32, "kinetic_energy": "63% on Zn and 34% on O"}]}, "r_pm_per_V": {"r33": 38.3, "r42": 20.7, "r23": 19.7, "r13": 11.0, "r51": 6.62}, "electrons_parts_pm_per_V": {"r33": 1.67, "r42": 0.58, "r23": 0.58, "r13": 0.6, "r51": 0.58}, "ions_parts_pm_per_V": {"r33": 36.6, "r42": 20.1, "r23": 19.1, "r13": 10.5, "r51": 6.04}, "refractive_indices_for_light_polarised": {"along a": 2.374, "along b": 2.403, "along c": 2.411}}, "structure": {"cell": {"a": 18.09, "b": 5.168, "c": 5.225}, "sites": [["Zn", "4a", 0, 0.2442, 0], ["Zn", "8b", 0.1991, 0.2717, 0.0772], ["Ti", "8b", 0.1037, 0.2527, 0.5421], ["O", "4a", 0, 0.1319, 0.5875], ["O", "8b", 0.0779, 0.4283, 0.2042], ["O", "8b", 0.1299, 0.0777, 0.8441], ["O", "8b", 0.2046, 0.3588, 0.4567]], "relaxed_in": "r²SCAN", "starting_structure": "a calculated one from the Alexandria database"}, "ground_state": {"method": "r²SCAN", "program": "dft", "energy_above_hull_meV_per_atom": 68, "magnetic_order": "none"}, "notes_on_the_results": {"notes": ["The electrons' response keeps r²SCAN's own gap, which is about 3.0 eV on its k-mesh, though a mesh can miss the band edges. The cell is clamped, as above its acoustic resonances, so the part that a piezoelectric strain adds is left out.", "The product n³r is largest for about the same light and field as r."]}, "run_times": {"this_property": ["r²SCAN DFPT Raman tensors and χ⁽²⁾ with their ground state (24 atoms, 3×3×3 k-mesh, 5×5×5 k-mesh for the density and further k-points of its own for the field's response): 2.8 min on 16 vCPUs (AMD EPYC).", "r²SCAN DFPT Γ-point phonons, permittivity and Born charges with their ground state (24 atoms, 36 k-points, further k-points of its own for the field's response): 2.6 min on 4 vCPUs (AMD EPYC 9R45).", "Together these used 55 vCPU-minutes."]}}